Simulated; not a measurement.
{"formula": "Pb3Sb2Te2S4", "space_group": "R-3m", "property": "orbital make-up of the electronic states", "method": {"name": "r²SCAN+rVV10, with Löwdin's projections of the states", "program": "our DFT code", "known_error": "In our tests on 61 crystals, our DFT code and VASP agreed within 0.05 eV on a centre and 1 point on a share nine times in ten, but another choice of orbitals often changes a share by 10 to 60% of itself, and typically moves a centre by 0.1 eV, or by 0.3 for an early metal's d and 0.7 for a metal's p."}, "notes": ["Our DFT code projects the states on free atoms' orbitals, made orthogonal by Löwdin's method, and our own script averages over energy, so counts and shares are approximate.", "A shell's centre is the mean energy of the middle 80% of its filled states, over all its element's atoms, and its marks are the means around their 10% and 90% points. Its count includes its share of the bonds, so a formally empty shell has one too.", "Energies are from the valence-band top, and states are counted down to −17 eV. A shell may have gaps between its marks, so its centre is a mean and needn't be a level. Weight in a distant band can pull a mark far out, and the centre too.", "The shares of the highest filled and the lowest empty state are means over any states that are degenerate with them. Those within 0.3 eV can differ, since a flatter band nearby can outweigh that state.", "The rest of the states lies in shells that aren't named, such as most elements' outer s, or in no orbital, as between the atoms.", "These states are calculated without spin–orbit coupling, which would split Pb 6p, Sb 5p and Te 5p, and could mix or swap the make-up of the band edges.", "The remaining notes are on the crystal's structure and ground state.", "The ground state's two gaps alone don't show whether spin–orbit coupling has inverted the bands.", "Without spin–orbit coupling, the gap in r²SCAN+rVV10 of a compound of Pb, Bi or Po can be far wider than the real one, as it is in PbTe and Bi₂Te₃.", "With spin–orbit coupling a gap in r²SCAN+rVV10 is usually too narrow, unless the bands are inverted, so it needn't be nearer the real one than the gap without."], "values": {"filled_shells": {"Pb 6s": {"electrons_per_atom": 1.9, "centre_eV": -7.56, "lower_mark_eV": -10.0, "upper_mark_eV": -1.8}, "Pb 6p": {"electrons_per_atom": 1.5, "centre_eV": null, "lower_mark_eV": null, "upper_mark_eV": -1.7}, "Sb 5s": {"electrons_per_atom": 1.9, "centre_eV": -8.75, "lower_mark_eV": -12.6, "upper_mark_eV": -1.5}, "Sb 5p": {"electrons_per_atom": 2.6, "centre_eV": null, "lower_mark_eV": null, "upper_mark_eV": -1.9}, "Te 5s": {"electrons_per_atom": 1.9, "centre_eV": -11.23, "lower_mark_eV": -12.5, "upper_mark_eV": -7.1}, "Te 5p": {"electrons_per_atom": 4.2, "centre_eV": -2.73, "lower_mark_eV": -5.9, "upper_mark_eV": -1.0}, "S 3p": {"electrons_per_atom": 4.7, "centre_eV": -2.98, "lower_mark_eV": -6.1, "upper_mark_eV": -1.1}}, "shares_within_0.3_eV_of_the_valence_band_top_percent": {"S 3p": 32, "Te 5p": 27, "Pb 6s": 10, "Sb 5s": 10, "Sb 5p": 9, "Pb 6p": 6, "Te 5s": 1, "the rest": 4}, "shares_within_0.3_eV_of_the_conduction_band_bottom_percent": {"Sb 5p": 30, "Pb 6p": 29, "Te 5p": 13, "Te 5s": 5, "S 3p": 4, "Sb 5s": 3, "Pb 6s": 1, "the rest": 15}, "shares_of_the_highest_filled_state_percent": {"S 3p": 42, "Te 5p": 27, "Pb 6s": 14, "Sb 5s": 11, "Sb 5p": 3, "the rest": 3}, "shares_of_the_lowest_empty_state_percent": {"Sb 5p": 33, "Pb 6p": 32, "Te 5s": 7, "Te 5p": 7, "Sb 5s": 3, "the rest": 17}}, "structure": {"cell": {"a": 4.18, "c": 60.897}, "sites": [["Pb", "3a", 0, 0, 0], ["Pb", "6c", 0, 0, 0.2766], ["Sb", "6c", 0, 0, 0.4456], ["Te", "6c", 0, 0, 0.1927], ["S", "6c", 0, 0, 0.0848], ["S", "6c", 0, 0, 0.3617]], "relaxed_in": "r²SCAN+rVV10", "starting_structure": "a calculated one, made by putting other elements into a structure from the Materials Project or the Crystallography Open Database and relaxing it with the learned potential PET-OMat"}, "ground_state": {"method": "r²SCAN+rVV10", "program": "our DFT code", "energy_above_hull_meV_per_atom": 9, "magnetic_order": "none"}, "notes_on_the_results": {"notes": ["Part of Pb 6p lies far down, among the s bands, which pull its lower mark down to −13.2 eV, and can pull its centre too, which comes out at −4.77 eV, so neither is given as a value.", "Part of Sb 5p lies far down, among the s bands, which pull its lower mark down to −10.3 eV, and can pull its centre too, which comes out at −4.25 eV, so neither is given as a value."]}, "run_times": {"this_property": ["Our DFT code, r²SCAN+rVV10 single point with density of states (11 atoms, 7×7×7 k-mesh, 15×15×15 k-mesh for the density of states): 79 s on 16 vCPUs (Intel Xeon)."]}}